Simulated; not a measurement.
{"formula": "LaScRuSi2", "space_group": "I-4m2", "property": "Bader charges", "method": {"name": "r²SCAN, with Bader's analysis of the density", "program": "our DFT code", "known_error": "In our tests on over 100 crystals, our DFT code's and VASP's mean charges of an element differed by 0.01 e in the median, and by about 0.3 e at most, in perchlorates, where our DFT code's match a calculation with all the electrons."}, "notes": ["A Bader charge is not an oxidation state: in a salt it's usually smaller, and in an alloy it also counts how the atoms share the space.", "Our own script averages the atoms' charges, and gives any maximum of the density on a bond between two like atoms of a non-metal or metalloid to those atoms.", "Electrons between the atoms, as in an electride, count as an atom's unless the density has a maximum there."], "values": {"mean_charges_e": {"La": 1.45, "Sc": 1.5, "Ru": -1.0, "Si": -0.97}, "mean_basin_volumes_Å3": {"La": 21.4, "Sc": 10.8, "Ru": 23.2, "Si": 21.1}}, "structure": {"cell": {"a": 4.142, "c": 11.365}, "sites": [["La", "2a", 0, 0, 0], ["Sc", "2c", 0, 0.5, 0.25], ["Ru", "2d", 0, 0.5, 0.75], ["Si", "4e", 0, 0, 0.3916]], "relaxed_in": "r²SCAN", "starting_structure": "a calculated one from the Alexandria database"}, "ground_state": {"method": "r²SCAN", "program": "our DFT code", "energy_above_hull_meV_per_atom": 113, "magnetic_order": "none"}, "repeats": [{"of": "Bader's analysis", "report": ["The program critic2 divided VASP's r²SCAN density of our DFT code's structure among the atoms by Bader's method.", "Bader charges, in e, as each element's mean: La +1.44, Sc +1.47, Ru −1.01 and Si −0.95."]}], "run_times": {"this_property": ["Our DFT code, r²SCAN single point with Bader charges (5 atoms, 864 k-points): 12 s on 4 vCPUs (AMD EPYC)."]}}